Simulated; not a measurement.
{"formula": "ZnO", "space_group": "F-43m", "property": "quasiparticle band gap", "method": {"name": "G₀W₀ from r²SCAN with the DFT code's correction for the incomplete basis and the self-energy's off-diagonal terms, without phonons or spin–orbit coupling, but for the values that name the coupling", "program": "The DFT code, with the basis correction and the off-diagonal terms from", "known_error": "In our tests on 8 compounds of Zn, G₀W₀ from r²SCAN with the basis correction and the self-energy's diagonal alone missed 4 measured band gaps by 0.3 eV on average (by 11% in the median) and by 0.6 at worst, and was too wide in 3 and too narrow in 1. It lay from 0.13 eV below to 1.20 eV above the 4 measured optical gaps, which excitons can lower, and differed from them by 18% in the median. Spin–orbit coupling was included in those tests. This record also has the off-diagonal terms, which usually narrow the gaps of Zn's oxides. With them and with spin–orbit coupling, in 3 compounds of Zn, G₀W₀ from r²SCAN missed 3 measured band gaps by 0.2 eV on average (by 9% in the median) and by 0.3 at worst, and was too wide in 2 and too narrow in 1."}, "notes": ["For the gap with spin–orbit coupling, each band edge is moved as the coupling moves it in r²SCAN.", "Excitons absorb light below this gap: by some tens of meV in a covalent semiconductor, by up to several tenths of an eV in an oxide, and by 1 to 4 eV where molecular ions or separate groups, such as NO₂⁻ or VO₄³⁻, hold them.", "The remaining notes are on the crystal's structure and ground state.", "A real form can lie above another if it is made at high pressure or temperature. DFT can also misrank two forms, as r²SCAN puts rutile above anatase, and hcp Co above bcc."], "caution": "The crystal's structure or ground state is in some doubt; see the notes after the results.", "values": {"band_gap_eV": 2.97, "gap_type": "direct", "valence_top_at": "Γ", "conduction_bottom_at": "Γ", "least_direct_gap_eV": 2.97, "numerical_error_eV": 0.27, "quasiparticle_weight_at_valence_top": 0.75, "quasiparticle_weight_at_conduction_bottom": 0.81, "gap_between_the_same_states_in_r²SCAN_eV": 1.13, "gap_between_the_same_states_with_bare_exchange_eV": 10.9, "band_gap_with_spin_orbit_eV": 2.94, "least_direct_gap_with_spin_orbit_eV": 2.94}, "measured": ["Measured: band gap 3.27 eV (zinc blende)."], "structure": {"cell": {"a": 4.553}, "sites": [["Zn", "4a", 0, 0, 0], ["O", "4c", 0.25, 0.25, 0.25]], "relaxed_in": "r²SCAN", "starting_structure": "a calculated one from the Materials Project"}, "ground_state": {"method": "r²SCAN", "program": "dft", "energy_above_hull_meV_per_atom": 9, "band_gap_eV": 1.13, "magnetic_order": "none"}, "notes_on_the_results": {"notes": ["On 729 k-points, with the screening and the empty bands cut off at 100 eV, G₀W₀'s gap is an unconverged 2.36 eV between the two states that form the edges with the basis correction, but before the bands mix. Extrapolating the mesh, from 343 and 729 points, changes that by +0.06 eV. The DFT code's own correction for the incomplete basis, taken from two further runs on that finer mesh, one without it and one with it and with the program's own choice of bands and screening cutoff, changes it by +0.67 eV. The self-energy's off-diagonal terms, which let the bands mix, are from one more run on that mesh, and change the gap by −0.12 eV. The numerical error is about ±0.27 eV, mostly from the basis. The basis's share of that error isn't measured for this crystal, but is taken as 40% of the correction, and at least 0.25 eV. That of the mixing isn't estimated, and is left out.", "G₀W₀ more than doubles r²SCAN's gap, so it depends more than usual on that start. In our tests on 14 such crystals (with an extrapolated basis), a start from HSE06 gave 0.1 to 1.3 eV more, with a median of 0.45.", "Where r²SCAN mixes Zn's filled 3d levels into the valence top, the off-diagonal terms can undo part of that and raise the top, though no second code has checked by how much.", "The weights Z, the gaps between the same states and any remark on the bands' order are for the states before they mix.", "The compact d levels of Zn converge very slowly with the basis in GW, so where they form a band edge, the gap rests on the DFT code's correction for that basis, and may be off by a few tenths of an eV. Its accuracy isn't established for Zn, where the error may be larger.", "The quasiparticle equation is linearised, but for the off-diagonal terms' effect, which is the difference between its roots with and without them. The weights Z are from the runs without the basis correction.", "The DFT code gives the quasiparticle levels and their correction for the basis, and our own scripts extrapolate them in k-points and interpolate them onto a denser mesh of k-points.", "The remaining notes are on the crystal's structure and ground state.", "The crystal lies 9 meV per atom above another structure of this formula, a measured one (COD 2300450) in space group P6_3mc."]}, "run_times": {"this_property": ["G₀W₀@r²SCAN quasiparticle energies with their ground state, 2 runs (2 atoms, 63 bands, 100 eV screening cutoff): 8 s (7×7×7 k-mesh) and 15 s (9×9×9 k-mesh) on 4 vCPUs (AMD EPYC).", "r²SCAN single point with band energies (2 atoms, 7×7×7 k-mesh, bands at 54 k-points): 5 s on 4 vCPUs (AMD EPYC).", "G₀W₀@r²SCAN quasiparticle energies without the basis correction, with their ground state (2 atoms, 9×9×9 k-mesh, 63 bands, 100 eV screening cutoff): 44 s on 4 vCPUs (Intel Xeon).", "G₀W₀@r²SCAN quasiparticle energies with the basis correction, with their ground state (2 atoms, 9×9×9 k-mesh, 52 bands, 100 eV screening cutoff): 59 s on 4 vCPUs (Intel Xeon).", "G₀W₀@r²SCAN quasiparticle energies with the basis correction and off-diagonal terms, with their ground state (2 atoms, 9×9×9 k-mesh, 52 bands, 100 eV screening cutoff): 57 s on 4 vCPUs (Intel Xeon).", "r²SCAN+SOC single point with band energies (2 atoms, 7×7×7 k-mesh, with a search for the band edges over many further k-points): 5 s on 4 vCPUs (AMD EPYC).", "Together these used 13 vCPU-minutes."]}}